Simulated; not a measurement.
{"formula": "Zn3SiAs4", "space_group": "Pmn2_1", "property": "plasma frequency and Fermi velocity", "method": {"name": "r²SCAN", "program": "The DFT code and BoltzTraP2 26.3.1", "known_error": "In our tests on 28 metals, its plasma frequencies missed the measured ones by 13% in the median and were mostly too high, most of all in the magnets Fe and FeSn, at 1.7 and 2.6 times the measured."}, "notes": ["BoltzTraP2 interpolated the bands from 275 irreducible k-points. The sums over the Fermi surface are at 300 K, without spin–orbit coupling. The plasma frequency is Drude's, unscreened. All electrons are taken to have one mean free path λ, which isn't calculated. Correlations that make electrons heavier are left out."], "structure": {"cell": {"a": 7.639, "b": 6.815, "c": 6.676}, "sites": [["Zn", "2a", 0, 0.1587, 0], ["Zn", "4b", 0.2485, 0.6628, 0.0053], ["Si", "2a", 0, 0.8336, 0.4938], ["As", "2a", 0, 0.1553, 0.3621], ["As", "2a", 0, 0.8334, 0.8487], ["As", "4b", 0.2466, 0.6699, 0.3673]], "relaxed_in": "r²SCAN", "starting_structure": "a calculated one from the Alexandria database"}, "values": {"plasma_frequency_eV": 3.22, "rms_fermi_velocity_1e5_m_per_s": 4.32, "resistivity_times_mean_free_path_1e-16_ohm_m2": 22.5, "lowest_plasma_frequency_eV": 2.72, "highest_plasma_frequency_eV": 3.56, "resistivity_times_mean_free_path_along_best_axis_1e-16_ohm_m2": 18.3, "resistivity_times_mean_free_path_along_worst_axis_1e-16_ohm_m2": 28.5}, "ground_state": {"method": "r²SCAN", "program": "dft", "energy_above_hull_meV_per_atom": 110, "magnetic_order": "none"}, "notes_on_the_results": {"notes": ["The plasma frequency is 3.56 eV along a, 3.33 along b and 2.72 along c, with a root mean square of 3.22. On their own k-mesh, these sums have 0.46 states per eV and atom at the Fermi level.", "The resistivity times λ is 18.3 × 10⁻¹⁶ Ω m² along a, 23.0 along b and 28.5 along c, with a harmonic mean of 22.5."]}, "run_times": {"this_property": ["r²SCAN single point with band energies, 5 runs (16 atoms, 128 k-points): from 30 s (bands at 45 k-points) to 1.7 min (bands at 320 k-points) on 16 vCPUs (Intel Xeon), summing to 5.1 min.", "BoltzTraP2, band interpolation and Boltzmann transport, 3 runs (16 atoms, 6 bands): from 3 s (45 irreducible k-points) to 5 s (275 irreducible k-points) on 4 vCPUs (AMD EPYC), summing to 11 s.", "Together these used 82 vCPU-minutes."]}}